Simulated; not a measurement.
{"formula": "SrLaCu10", "space_group": "Pmmm", "property": "plasma frequency and Fermi velocity", "method": {"name": "r²SCAN", "program": "The DFT code and BoltzTraP2 26.3.1", "known_error": "In our tests on 28 metals, its plasma frequencies missed the measured ones by 13% in the median and were mostly too high, most of all in the magnets Fe and FeSn, at 1.7 and 2.6 times the measured."}, "notes": ["BoltzTraP2 interpolated the bands from 3432 irreducible k-points. The sums over the Fermi surface are at 300 K, without spin–orbit coupling. The plasma frequency is Drude's, unscreened. All electrons are taken to have one mean free path λ, which isn't calculated. Correlations that make electrons heavier are left out."], "structure": {"cell": {"a": 4.015, "b": 5.191, "c": 8.971}, "sites": [["Sr", "1a", 0, 0, 0], ["La", "1g", 0, 0.5, 0.5], ["Cu", "1d", 0.5, 0, 0.5], ["Cu", "1f", 0.5, 0.5, 0], ["Cu", "2q", 0, 0, 0.3344], ["Cu", "2r", 0, 0.5, 0.1678], ["Cu", "4v", 0.5, 0.2527, 0.2533]], "relaxed_in": "r²SCAN", "starting_structure": "a calculated one from the Alexandria database"}, "values": {"plasma_frequency_eV": 4.54, "rms_fermi_velocity_1e5_m_per_s": 5.18, "resistivity_times_mean_free_path_1e-16_ohm_m2": 13.8, "lowest_plasma_frequency_eV": 3.59, "highest_plasma_frequency_eV": 5.92, "resistivity_times_mean_free_path_along_best_axis_1e-16_ohm_m2": 9.15, "resistivity_times_mean_free_path_along_worst_axis_1e-16_ohm_m2": 18.7}, "ground_state": {"method": "r²SCAN", "program": "dft", "energy_above_hull_meV_per_atom": 1, "magnetic_order": "none"}, "notes_on_the_results": {"notes": ["The plasma frequency is 5.92 eV along a, 3.74 along c and 3.59 along b, with a root mean square of 4.54. On their own k-mesh, these sums have 0.46 states per eV and atom at the Fermi level.", "The resistivity times λ is 9.15 × 10⁻¹⁶ Ω m² along a, 18.4 along c and 18.7 along b, with a harmonic mean of 13.8."]}, "run_times": {"this_property": ["r²SCAN single point with band energies, 14 runs (12 atoms, 252 k-points): from 14 s (bands at 504 k-points) to 36 s (bands at 686 k-points) on 16 vCPUs (AMD EPYC), summing to 5.9 min.", "BoltzTraP2, band interpolation and Boltzmann transport, 4 runs (12 atoms, 8 bands): from 5 s (80 irreducible k-points) to 12 s (1,260 irreducible k-points) on 4 vCPUs (AMD EPYC), summing to 28 s.", "BoltzTraP2, band interpolation and Boltzmann transport (12 atoms, 8 bands, 3,432 irreducible k-points): 49 s on 32 vCPUs (AMD EPYC).", "Together these used 2.0 vCPU-hours."]}}